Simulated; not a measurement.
{"formula": "Rb2Y2SnS6", "space_group": "C2/m", "property": "refractive index and optical absorption", "method": {"name": "r²SCAN+rVV10 by independent particles, moved to HSE06's gap, without excitons, local fields, phonons or spin–orbit coupling", "program": "dft", "known_error": "In our tests on 54 crystals with direct gaps over 1.2 eV, it missed the refractive index measured below the gap by 3% on average, while Abbe numbers were about a quarter too high, and absorption near the edge was often only half the measured."}, "notes": ["The onsets share the error of HSE06's gap. In our tests on 150 semiconductors to which it gave 1 to 4 eV, HSE06 missed the measured gap by 0.3 eV on average, and was up to about 1 eV too narrow in ionic ones.", "The remaining notes are on the crystal's structure and ground state.", "The gap in r²SCAN+rVV10 is typically 20 to 30% too narrow, by our tests."], "values": {"refractive_index_at_long_wavelengths": 2.2, "electronic_permittivity": 4.84, "refractive_index_at_589_nm": 2.35, "refractive_index_at_589_nm_by_polarisation": {"perpendicular to the ab plane": 2.19, "along a": 2.43, "along b": 2.43}, "birefringence_at_long_wavelengths": 0.155, "birefringence_at_589_nm": 0.245, "abbe_number": null, "onset_of_direct_absorption_at_1_per_μm_eV": 2.72, "onset_above_band_gap_eV": 0.32, "onset_of_direct_absorption_at_10_per_μm_eV": 2.95, "direct_absorption_at_589_nm_per_μm": 0, "efficiency_of_an_ideal_solar_cell_0.5_μm_thick_by_direct_absorption_percent": 7.2}, "structure": {"cell": {"a": 6.804, "b": 11.72, "c": 8.138, "beta": 106.76}, "sites": [["Rb", "4g", 0, 0.1712, 0], ["Y", "4h", 0, 0.3329, 0.5], ["Sn", "2c", 0, 0, 0.5], ["S", "4i", 0.2489, 0, 0.3138], ["S", "8j", 0.2242, 0.1582, 0.6886]], "relaxed_in": "r²SCAN+rVV10", "starting_structure": "a calculated one from the Alexandria database"}, "ground_state": {"method": "r²SCAN+rVV10", "program": "dft", "energy_above_hull_meV_per_atom": 25, "magnetic_order": "none"}, "notes_on_the_results": {"notes": ["Every transition is moved up by 0.59 eV, which makes the least direct gap 2.72 eV, as in HSE06. The band gap in HSE06 is 2.40 eV, and without phonons nothing is absorbed between the two.", "The transition across r²SCAN+rVV10's least direct gap, at Γ, is allowed: its Kane energy 2|p|²/m is 1.36 eV, as a mean over polarisations. Another strong transition lies only 0.05 eV higher, and isn't counted.", "Some polarisation reaches 1 per μm at 2.72 eV, and at 2.97 eV all of them do, a spread of 0.25 eV. The first polarisation lies along b and the last perpendicular to the ab plane, 90° apart.", "Up to 10 eV, the mean ε₂, smoothed by 0.1 eV, has peaks of 3.0 at 3.1 eV, 4.7 at 5.1 eV, 5.6 at 5.7 eV and 10 at 7.2 eV.", "The mean index rises by 0.1927 from 656 to 486 nm, for an Abbe number of 7.0, which doesn't count, since the crystal absorbs at or near those wavelengths.", "Sunlight (AM1.5G) offers 7.5 mA/cm² above the band gap of 2.40 eV, of which a film 500 nm thick on a mirror, with no reflection at its front, absorbs 3.7 by direct transitions. With only the radiative loss of a perfect absorber with that gap, a film's efficiency would be 7.2%. With so indirect a gap a real film also absorbs with a phonon's help, as silicon does, and could be far more efficient."]}, "run_times": {"this_property": ["HSE06 single point with band energies (11 atoms, 30 k-points, bands at 8 k-points): 28 s on 16 vCPUs (Intel Xeon).", "r²SCAN+rVV10 single point with independent-particle optics (11 atoms, 63 k-points, 111 bands, k·p interpolation between the k-points): 2.2 min on 4 vCPUs (Intel Xeon).", "r²SCAN+rVV10 single point with independent-particle optics (11 atoms, 63 k-points, 1 k-point for the optics, 31 empty bands): 34 s on 4 vCPUs (Intel Xeon).", "Together these used 19 vCPU-minutes."]}}